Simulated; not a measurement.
{"formula": "Sn4SeBr6", "space_group": "Cm", "property": "orbital make-up of the electronic states", "method": {"name": "r²SCAN+rVV10, with Löwdin's projections of the states", "program": "our DFT code", "known_error": "In our tests on 61 crystals, our DFT code and VASP agreed within 0.05 eV on a centre and 1 point on a share nine times in ten, but another choice of orbitals often changes a share by 10 to 60% of itself, and typically moves a centre by 0.1 eV, or by 0.3 for an early metal's d and 0.7 for a metal's p."}, "notes": ["Our DFT code projects the states on free atoms' orbitals, made orthogonal by Löwdin's method, and our own script averages over energy, so counts and shares are approximate.", "A shell's centre is the mean energy of the middle 80% of its filled states, over all its element's atoms, and its marks are the means around their 10% and 90% points. Its count includes its share of the bonds, so a formally empty shell has one too.", "Energies are from the valence-band top, and states are counted down to −17 eV. A shell may have gaps between its marks, so its centre is a mean and needn't be a level. Weight in a distant band can pull a mark far out, and the centre too.", "The shares of the highest filled and the lowest empty state are means over any states that are degenerate with them. Those within 0.3 eV can differ, since a flatter band nearby can outweigh that state.", "The rest of the states lies in shells that aren't named, such as most elements' outer s, or in no orbital, as between the atoms.", "These states are calculated without spin–orbit coupling, which would split Br 4p, Se 4p and Sn 5p.", "The remaining notes are on the crystal's structure and ground state.", "The gap of a halide in r²SCAN+rVV10 is typically 25 to 35% too narrow, by our tests."], "caution": "The crystal's structure or ground state is in some doubt; see the notes after the results.", "structure": {"cell": {"a": 18.775, "b": 4.18, "c": 10.081, "beta": 121.64}, "sites": [["Sn", "2a", 0, 0, 0], ["Sn", "2a", 0.2399, 0, 0.4705], ["Sn", "2a", 0.4818, 0, 0.4848], ["Sn", "2a", 0.7391, 0, 0.9054], ["Se", "2a", 0.7293, 0, 0.6299], ["Br", "2a", 0.0494, 0, 0.3122], ["Br", "2a", 0.1036, 0, 0.7548], ["Br", "2a", 0.3711, 0, 1.0132], ["Br", "2a", 0.4239, 0, 0.6914], ["Br", "2a", 0.6221, 0, 0.0999], ["Br", "2a", 0.8589, 0, 0.3382]], "relaxed_in": "r²SCAN+rVV10", "starting_structure": "a calculated one from the Alexandria database"}, "values": {"filled_shells": {"Sn 5s": {"electrons_per_atom": 1.9, "centre_eV": -5.21, "lower_mark_eV": -7.7, "upper_mark_eV": -0.7}, "Sn 5p": {"electrons_per_atom": 1.5, "centre_eV": null, "lower_mark_eV": null, "upper_mark_eV": -0.8}, "Se 4p": {"electrons_per_atom": 4.6, "centre_eV": -1.65, "lower_mark_eV": -5.5, "upper_mark_eV": -0.3}, "Br 4p": {"electrons_per_atom": 5.3, "centre_eV": -2.51, "lower_mark_eV": -4.6, "upper_mark_eV": -1.0}}, "shares_within_0.3_eV_of_the_valence_band_top_percent": {"Br 4p": 28, "Se 4p": 27, "Sn 5s": 22, "Sn 5p": 21, "the rest": 2}, "shares_within_0.3_eV_of_the_conduction_band_bottom_percent": {"Sn 5p": 77, "Br 4p": 6, "Se 4p": 2, "Sn 5s": 1, "the rest": 13}, "shares_of_the_highest_filled_state_percent": {"Br 4p": 32, "Sn 5s": 26, "Se 4p": 22, "Sn 5p": 19, "the rest": 2}, "shares_of_the_lowest_empty_state_percent": {"Sn 5p": 80, "Br 4p": 3, "Se 4p": 1, "Sn 5s": 1, "the rest": 15}}, "ground_state": {"method": "r²SCAN+rVV10", "program": "our DFT code", "energy_above_hull_meV_per_atom": 36, "magnetic_order": "none"}, "notes_on_the_results": {"notes": ["Part of Sn 5p lies far down, among the s bands, which pull its lower mark down to −13.4 eV, and can pull its centre too, which comes out at −3.91 eV, so neither is given as a value.", "The remaining notes are on the crystal's structure and ground state.", "The crystal's relaxation moved far from the starting structure."]}, "run_times": {"this_property": ["Our DFT code, r²SCAN+rVV10 single point with density of states (11 atoms, 7×7×7 k-mesh, 14×14×14 k-mesh for the density of states): 5.5 min on 16 vCPUs (Intel Xeon)."]}}